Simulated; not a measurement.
{"formula": "ScCoPtGa", "space_group": "F-43m", "property": "Bader charges", "method": {"name": "r²SCAN, with Bader's analysis of the density", "program": "our DFT code", "known_error": "In our tests on over 100 crystals, our DFT code's and VASP's mean charges of an element differed by 0.01 e in the median, and by about 0.3 e at most, in perchlorates, where our DFT code's match a calculation with all the electrons."}, "notes": ["A Bader charge is not an oxidation state: in a salt it's usually smaller, and in an alloy it also counts how the atoms share the space.", "Our own script averages the atoms' charges, and gives any maximum of the density on a bond between two like atoms of a non-metal or metalloid to those atoms.", "Electrons between the atoms, as in an electride, count as an atom's unless the density has a maximum there.", "The values leave out spin–orbit coupling.", "The remaining notes are on the crystal's structure and ground state.", "r²SCAN puts the magnetic metals Cr, Fe and Co too low in energy beside many of their compounds, so one that has been made can seem unstable, most of all where that element is among its competing phases.", "r²SCAN can give a metal moments that are too large, or that the real one lacks, and can choose the wrong order."], "caution": "The crystal's structure or ground state is in some doubt; see the notes after the results.", "values": {"mean_charges_e": {"Sc": 1.57, "Co": -0.2, "Pt": -1.64, "Ga": 0.26}, "mean_basin_volumes_Å3": {"Sc": 9.5, "Co": 14.1, "Pt": 22.6, "Ga": 13.5}}, "structure": {"cell": {"a": 6.205}, "sites": [["Sc", "4a", 0, 0, 0], ["Co", "4c", 0.25, 0.25, 0.25], ["Pt", "4d", 0.75, 0.75, 0.75], ["Ga", "4b", 0.5, 0.5, 0.5]], "relaxed_in": "r²SCAN", "starting_structure": "a calculated one from the Open Quantum Materials Database"}, "ground_state": {"method": "r²SCAN", "program": "our DFT code", "energy_above_hull_meV_per_atom": 89, "magnetic_order": "antiferromagnetic"}, "notes_on_the_results": {"notes": ["The remaining notes are on the crystal's structure and ground state.", "In its magnetic order, a distortion strains the crystal by up to 0.2%, which is averaged out in the structure that is given."]}, "run_times": {"this_property": ["Our DFT code, r²SCAN single point with Bader charges (8 atoms, 720 k-points, spin-polarised): 95 s on 4 vCPUs (Intel Xeon)."]}}